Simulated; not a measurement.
{"formula": "Y2Pd9Sn", "space_group": "P4/mmm", "property": "relaxed structure and formation energy", "method": {"name": "r²SCAN", "program": "dft", "known_error": "On alloys and other crystals with few anions or none in our tests, it missed measured formation enthalpies by 0.05 eV per atom and volumes by 1.5% on average. Its competing phases and elements may have used any of our builds. Put on one zero, their energies agreed within 0.13 meV per atom in nine of ten, but about one magnetic run in fifty ended in another state."}, "notes": ["A learned potential took the relaxation's first steps, and DFT finished it. No distortion of lower symmetry was looked for, except any that an order of spins or orbitals brings, so the crystal may be unstable against one.", "The values with spin–orbit coupling rest on a further run, with no atom moved. All the others leave it out.", "The hull is built from a list of measured and predicted phases of these elements, in the same method. Most of those were relaxed by a learned potential and then loosely by DFT, which in a few left the potential's cell as it was.", "In our tests the cohesive energies of 22 transition metals missed by 0.4 eV per atom on average, and a compound carries its elements' errors in proportion.", "The states at the Fermi level are averaged over about 0.1 eV.", "A label such as Pd1 counts that element's sites, in the structure's order.", "The formation energy is relative to hcp Y (ferromagnetic in r²SCAN, unlike the real metal; the moments lower that metal by about 40 meV per Y atom), fcc Pd (ferromagnetic in r²SCAN, unlike the real metal; the moments lower that metal by about 10 meV per Pd atom) and grey Sn.", "Our list of phases has no other structure of this formula, so none was compared.", "r²SCAN puts grey tin, the reference for Sn, about 0.1 eV per atom too far below white tin, the metal (against the real difference in Mehl et al., arXiv:2010.07168). So a metal's formation energy can be about 0.1 eV too high for each Sn atom, as our fit to measured intermetallics also finds, with a wide scatter. That changes its energy above the hull only where elemental Sn is a competing phase."], "values": {"formation_energy_eV_per_atom": -0.751, "energy_above_hull_meV_per_atom": 5, "cohesive_energy_eV_per_atom": 4.78, "band_gap_eV": 0.0, "states_at_fermi_level_per_eV_per_atom": 0.33, "unenhanced_sommerfeld_coefficient_mJ_per_K2_per_mol_of_atoms": 0.79, "density_g_per_cm3": 10.34, "volume_Å3_per_atom": 16.79, "magnetic_order": "none", "formation_energy_with_spin_orbit_eV_per_atom": -0.745, "band_gap_with_spin_orbit_eV": 0.0, "states_at_fermi_level_with_spin_orbit_per_eV_per_atom": 0.34, "dimensions_of_bonding": 3, "is_polar": false, "nearest_neighbours_Å": {"Pd–Pd": 2.8, "Pd–Sn": 2.8, "Y–Pd": 2.89}, "neighbours": {"Y": "12 Pd (8 at 2.89 and 4 at 2.91 Å) [cuboctahedron]", "Pd1": "8 Pd at 2.80 Å and 4 Sn at 2.89 Å [cuboctahedron]", "Pd2": "8 Pd (4 at 2.89 and 4 at 2.91 Å) and 4 Y at 2.89 Å [cuboctahedron]", "Pd3": "4 Y at 2.89 Å and 8 Pd (4 at 2.90 and 4 at 2.91 Å) [cuboctahedron]", "Pd4": "8 Pd (2 at 2.80, 4 at 2.89 and 2 at 2.90 Å), 2 Sn at 2.80 Å and 2 Y at 2.91 Å [cuboctahedron]", "Sn": "12 Pd (8 at 2.80 and 4 at 2.89 Å) [cuboctahedron]"}, "lowest_mixture_of_other_formulas": [{"formula": "YPd3", "space_group": "Pm-3m", "share_of_atoms": 0.667, "formation_energy_eV_per_atom": -0.883, "structure_is_from": "the Materials Project"}, {"formula": "Pd3Sn", "space_group": "Pm-3m", "share_of_atoms": 0.333, "formation_energy_eV_per_atom": -0.5, "structure_is_from": "the Materials Project"}], "energy_above_that_mixture_meV_per_atom": 5}, "structure": {"cell": {"a": 4.08, "c": 12.105}, "sites": [["Y", "2g", 0, 0, 0.3308], ["Pd", "1c", 0.5, 0.5, 0], ["Pd", "2e", 0, 0.5, 0.5], ["Pd", "2h", 0.5, 0.5, 0.3289], ["Pd", "4i", 0, 0.5, 0.1589], ["Sn", "1a", 0, 0, 0]], "relaxed_in": "r²SCAN", "before_relaxation": {"source": "a calculated one from the Alexandria database", "space_group": "P4/mmm", "cell": {"a": 4.117, "c": 12.226}, "sites": [["Y", "2g", 0, 0, 0.3311], ["Pd", "1c", 0.5, 0.5, 0], ["Pd", "2e", 0, 0.5, 0.5], ["Pd", "2h", 0.5, 0.5, 0.3291], ["Pd", "4i", 0, 0.5, 0.1592], ["Sn", "1a", 0, 0, 0]]}}, "notes_on_the_results": {"notes": ["The relaxed crystal is itself among the listed phases, one from Alexandria.", "No lower state came from starting with parallel spins."]}, "run_times": {"relaxation_and_ground_state": ["The learned potential PET-MAD, first guess at the structure, which DFT may not use (12 atoms): 16 s on 4 vCPUs (Intel Xeon).", "r²SCAN single point, 5 runs (12 atoms): from 12 s (50 k-points, spin-polarised) to 21 s (144 k-points, spin-polarised, light settings) on 4 vCPUs (AMD EPYC), summing to 84 s.", "r²SCAN relaxation (12 atoms, 243 k-points, 4 steps): 8 s on 16 vCPUs (AMD EPYC).", "r²SCAN single point with band energies (12 atoms, 256 k-points, bands at 130 k-points): 16 s on 16 vCPUs (AMD EPYC).", "r²SCAN single point with density of states (12 atoms, 147 k-points, 1,176-point k-mesh for the density of states): 14 s on 16 vCPUs (AMD EPYC).", "r²SCAN+SOC single point with density of states (12 atoms, 147 k-points, 1,176-point k-mesh for the density of states): 35 s on 16 vCPUs (AMD EPYC).", "Together these used 26 vCPU-minutes."]}}